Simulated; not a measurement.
{"formula": "Tl3CeBi2Se6", "space_group": "C2/m", "property": "magnetic ground state among collinear orders", "method": {"name": "r²SCAN+rVV10", "program": "dft", "known_error": "On compounds of Ce, Yb and the actinides in our tests, it told rightly whether a magnet has a net moment or is an antiferromagnet in 29 of 41, and gave moments to 30 of 43 that have no magnetic order. Its competing phases and elements may have used any of our builds. Put on one zero, their energies agreed within 0.13 meV per atom in nine of ten, but about one magnetic run in fifty ended in another state."}, "notes": ["The moments are spins alone, and a site's is that within a sphere whose radius is about 0.4 of its atom's shortest bond.", "The values with spin–orbit coupling rest on a further run, with no atom moved and the spins started along c. All the others leave it out. A small change in Ce's spin doesn't show that the coupling matters little.", "r²SCAN leaves the 4f electron of trivalent Ce at the Fermi level, which can make an insulator a metal. A partly filled 4f shell has several states in r²SCAN, and a calculation can end in one that is up to 0.1 eV per atom above the lowest.", "Beside the open 4f shell of trivalent Ce, Eu or Yb, the gap in r²SCAN+rVV10 usually opens at the 4f levels, and was 4 to 8 times too narrow in our tests on five oxides.", "With spin–orbit coupling a gap in r²SCAN+rVV10 is usually too narrow, so it needn't be nearer the real one than the gap without.", "The moment on Ce is the spin alone, without the orbital moment, which opposes the spin and is usually larger."], "caution": "Some of these results are doubtful; see the notes after them.", "structure": {"cell": {"a": 7.411, "b": 12.83, "c": 7.966, "beta": 108.08}, "sites": [["Tl", "2a", 0, 0, 0], ["Tl", "4g", 0, 0.3346, 0], ["Ce", "2d", 0, 0.5, 0.5], ["Bi", "4h", 0, 0.1664, 0.5], ["Se", "4i", 0.2351, 0, 0.7146], ["Se", "8j", 0.2408, 0.3319, 0.7175]], "relaxed_in": "r²SCAN+rVV10", "starting_structure": "a calculated one from the Alexandria database"}, "values": {"magnetic_order": "ferromagnetic", "kind_of_order_is_decided_in_this_method": false, "net_moment_μB_per_formula_unit": 1.0, "magnetisation_T": 0.032, "site_moments_μB": {"Ce": 1.02}, "with_spin_orbit": {"sizes_of_spin_moments_μB": {"Ce": 0.97}, "net_spin_moment_μB_per_formula_unit": 0.94}, "without_it_on_the_same_k_points": {"sizes_of_spin_moments_μB": {"Ce": 1.02}, "net_spin_moment_μB_per_formula_unit": 1.0}, "list_of_orders": [{"order": "spins opposed in none of the Ce–Ce pairs at 7.41 Å and all at 7.96 Å", "energy_meV_per_magnetic_atom": -0.1}, {"order": "spins opposed in 2/3 of the Ce–Ce pairs at 7.41 Å and all at 7.96 Å", "energy_meV_per_magnetic_atom": 0.0}, {"order": "parallel spins", "energy_meV_per_magnetic_atom": 0}, {"order": "spins opposed in 2/3 of the Ce–Ce pairs at 7.41 Å and none at 7.96 Å", "energy_meV_per_magnetic_atom": 0.1}]}, "ground_state": {"method": "r²SCAN+rVV10", "program": "dft", "energy_above_hull_meV_per_atom": 2}, "notes_on_the_results": {"notes": ["By their coarse meshes of k-points, the list's energies can be several meV off.", "The magnetic order is undecided, since the lowest states are too close to rank with confidence. One of them has opposed spins and no net moment, and the values are for another. The spins lie 7.4 Å or more apart and hardly couple, so they would be paramagnetic at all but the lowest temperatures.", "No state is clearly lower than this one, of those found from seven collinear starts. The list's distances and energies, per Ce, are from rougher runs with fewer k-points, on the structure relaxed from parallel spins. With the two compared states relaxed and with the full k-points, the best other state lies 0.1 meV per Ce lower. That is so slight that parallel spins are shown by convention. The list leaves out the state without moments, which lies at +623."]}}